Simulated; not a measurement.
{"formula": "Ba2Mg2Bi3", "space_group": "C2/m", "property": "refractive index and optical absorption", "method": {"name": "r²SCAN with spin–orbit coupling, by independent particles, with the shift that would give HSE06's gap without the coupling, and without excitons, local fields or phonons", "program": "dft"}, "notes": ["Optical spectrum by independent particles, in the DFT code with r²SCAN and spin–orbit coupling, on the structure that r²SCAN+rVV10 relaxed, without excitons, local fields or phonons. Each transition is smeared by 0.1 eV, which limits how well an onset is placed.", "The remaining notes are on the crystal's structure and ground state.", "The ground state's two gaps alone don't show whether spin–orbit coupling has inverted the bands.", "Without spin–orbit coupling, the gap in r²SCAN+rVV10 of a compound of Pb, Bi or Po can be far wider than the real one, as it is in PbTe and Bi₂Te₃.", "With spin–orbit coupling a gap in r²SCAN+rVV10 is usually too narrow, unless the bands are inverted, so it needn't be nearer the real one than the gap without."], "caution": "Some of these results are doubtful; see the notes after them.", "structure": {"cell": {"a": 18.401, "b": 4.911, "c": 13.713, "beta": 126.1}, "sites": [["Ba", "4i", 0.1052, 0, 0.4526], ["Ba", "4i", 0.2344, 0, 0.8361], ["Mg", "4i", 0.0852, 0, 0.1536], ["Mg", "4i", 0.4641, 0, 0.1851], ["Bi", "4i", 0.1131, 0, 0.9614], ["Bi", "4i", 0.3437, 0, 0.6944], ["Bi", "4i", 0.4202, 0, 0.3686]], "relaxed_in": "r²SCAN+rVV10", "starting_structure": "a calculated one from the Alexandria database"}, "values": {"refractive_index_at_589_nm": null, "onset_of_direct_absorption_at_1_per_μm_eV": null}, "ground_state": {"method": "r²SCAN+rVV10", "program": "dft", "energy_above_hull_meV_per_atom": 3, "magnetic_order": "none"}, "notes_on_the_results": {"notes": ["Since the unshifted direct gap with the coupling is so narrow, none of the figures in these notes is given as a value.", "Every transition is moved up by 0.15 eV, which without the coupling would make the least direct gap 0.52 eV, as in HSE06. The coupling narrows r²SCAN's least direct gap by 0.29 eV, to 0.09 eV, which the shift makes 0.23 eV. It narrows r²SCAN's band gap by 0.23 eV, and the same change turns the 0.45 eV in HSE06 into 0.22 eV.", "Averaged over polarisations, absorption reaches 1 per μm (10⁴ cm⁻¹) at 0.26 eV, which is 0.04 eV above the band gap of 0.22 eV, and 10 per μm at 1.08 eV. At 589 nm (2.10 eV) it is 28 per μm.", "Some polarisation reaches 1 per μm at 0.23 eV, and at 0.35 eV all of them do, a spread of 0.12 eV. The first polarisation lies along b and the last at 22° from c, 90° apart.", "Up to 7 eV, the mean ε₂, smoothed by 0.1 eV, has peaks of 6.9 at 1.2 eV and 13 at 3.4 eV.", "With the ions held, the mean permittivity is 16.16 in the static limit, for a long-wave index of 4.02 and a birefringence of 0.560. At 589 nm the mean refractive index is 3.67 (3.62 at 49° from a, 3.55 along b and 3.84 at 12° from c), with a birefringence of 0.289. That photon's energy lies above the direct gap, so the index there is the real part of a complex one, and can change fast with the wavelength. The mean index doesn't rise from 656 nm to 486, where it is 3.89 and 3.59, so it has no Abbe number.", "Sunlight (AM1.5G) offers 69.0 mA/cm² above the band gap of 0.22 eV, of which a film 500 nm thick on a mirror, with no reflection at its front, absorbs 67.7. With only the radiative loss of a perfect absorber with that gap, the film's efficiency would be 1.9%.", "Without the coupling, by the same functional and shift, absorption would reach 1 per μm at 0.90 eV, which is 0.45 eV above its band gap of 0.45 eV; the spread between polarisations would be 0.11 eV; at 589 nm the absorption would be 17 per μm and the index 3.98; the film's efficiency would be 9.7%.", "The shift exceeds the unshifted direct gap with the coupling, so the strength of the absorption near the edge is uncertain. With the coupling the unshifted direct gap is under 0.15 eV. In this sum one k-point at so narrow a gap stands for its whole cell of the mesh, or is missed, so the absorption near the edge and the permittivity can be out several times over."], "on_the_method": {"known_error": "Our tests don't cover a spectrum that fails its checks."}}, "run_times": {"this_property": ["r²SCAN single point (14 atoms, 20 k-points): 14 s on 4 vCPUs (AMD EPYC).", "r²SCAN single point (14 atoms, 80 k-points): 10 s on 16 vCPUs (AMD EPYC).", "r²SCAN single point with band energies, 4 runs (14 atoms, 54 k-points): from 8 s (bands at 11 k-points) to 20 s (bands at 90 k-points) on 16 vCPUs (AMD EPYC), summing to 55 s.", "HSE06 single point with band energies, 3 runs (14 atoms, 36 k-points): from 23 s (bands at 10 k-points) to 29 s (bands at 11 k-points) on 32 vCPUs (AMD EPYC), summing to 81 s.", "r²SCAN+SOC single point with band energies (14 atoms, 36 k-points, with a search for the band edges over many further k-points): 49 s on 16 vCPUs (AMD EPYC).", "r²SCAN+SOC ground state and band symmetries (14 atoms, 6×6×6 k-mesh): 5.4 min on 16 vCPUs (AMD EPYC).", "r²SCAN+SOC single point with independent-particle optics (14 atoms, 60 k-points, 480-point k-mesh for the optics, 380 bands): 14 min on 16 vCPUs (AMD EPYC).", "r²SCAN single point with independent-particle optics, 2 runs (14 atoms, 190 bands): 47 s (81 k-points, k·p interpolation between the k-points) and 69 s (60 k-points, 480-point k-mesh for the optics) on 16 vCPUs (AMD EPYC).", "Together these used 6.9 vCPU-hours."]}}